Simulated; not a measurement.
{"formula": "CeCuSn", "space_group": "P6_3/mmc", "property": "Bader charges", "method": {"name": "r²SCAN, with Bader's analysis of the density", "program": "our DFT code", "known_error": "In our tests on over 100 crystals, our DFT code's and VASP's mean charges of an element differed by 0.01 e in the median, and by about 0.3 e at most, in perchlorates, where our DFT code's match a calculation with all the electrons."}, "notes": ["A Bader charge is not an oxidation state: in a salt it's usually smaller, and in an alloy it also counts how the atoms share the space.", "Our own script averages the atoms' charges, and gives any maximum of the density on a bond between two like atoms of a non-metal or metalloid to those atoms.", "Electrons between the atoms, as in an electride, count as an atom's unless the density has a maximum there.", "The values leave out spin–orbit coupling.", "The remaining notes are on the crystal's structure and ground state.", "A real form can lie above another if it is made at high pressure or temperature. DFT can also misrank two forms, as r²SCAN puts rutile above anatase, and hcp Co above bcc.", "r²SCAN leaves the 4f electron of trivalent Ce at the Fermi level, which can make an insulator a metal. A partly filled 4f shell has several states in r²SCAN, and a calculation can end in one that is up to 0.1 eV per atom above the lowest.", "r²SCAN can give a metal moments that are too large, or that the real one lacks, and can choose the wrong order."], "caution": "The crystal's structure or ground state is in some doubt; see the notes after the results.", "structure": {"cell": {"a": 4.533, "c": 8.24}, "sites": [["Ce", "2a", 0, 0, 0], ["Cu", "2c", "1/3", "2/3", 0.25], ["Sn", "2d", "1/3", "2/3", 0.75]], "relaxed_in": "r²SCAN", "starting_structure": "a calculated one from the Materials Project"}, "values": {"mean_charges_e": {"Ce": 1.5, "Cu": -0.48, "Sn": -1.02}, "mean_basin_volumes_Å3": {"Ce": 22.8, "Cu": 19.2, "Sn": 31.2}}, "ground_state": {"method": "r²SCAN", "program": "our DFT code", "energy_above_hull_meV_per_atom": 9, "magnetic_order": "ferromagnetic", "kind_of_order_is_decided_in_this_method": false}, "notes_on_the_results": {"notes": ["The remaining notes are on the crystal's structure and ground state.", "The crystal lies 9 meV per atom above another structure of this formula, one from OQMD in space group F-43m.", "The magnetic order is undecided, since the lowest states are too close to rank with confidence."]}, "run_times": {"this_property": ["Our DFT code, r²SCAN single point with Bader charges (6 atoms, 864 k-points, spin-polarised): 1.9 min on 4 vCPUs (AMD EPYC)."]}}